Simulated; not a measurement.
{"material": "amorphous Ga₅₀In₅₀ oxide", "family": "amorphous oxide semiconductors", "design": {"base": "In", "second": "Ga", "second_percent": 50, "third": null, "third_percent": 0, "fourth": null, "fourth_percent": 0}, "nominal_atomic_percent": {"Ga": 20.0, "In": 20.0, "O": 60.0}, "method": "One cell of this glass, which learned potentials quenched from the melt and DFT then relaxed. One cell's values scatter about the glass's. Springs kept the hot anions from pairing. So fast a quench leaves more disorder than a real glass has, and the composition may really crystallise or unmix. VASP then calculated the cells in r²SCAN+rVV10 at one k-point, without spin. A cell counts as relaxed if no force is over 0.15 eV/Å. A learned potential proposes how the ions follow a strain or a field, and directions in which it slides are pinned. That can leave one cell's modulus a fifth too high. The moduli are Voigt's averages, an upper bound. Neighbours are counted within 1.32 times the cation's usual distance to its three nearest anions, and their means are over the cations. The mean bond length averages each kind of bond's median. The formation energy is from the elements' crystals and molecules, whose runs had their own cutoff and k-meshes, with no correction. The electrons' responses are plain r²SCAN's. The spectrum is of independent electrons on a finer mesh, with the empty bands raised by HSE06's shift. Tauc's line is fitted where α is 30,000 to 200,000 per cm, and no gap is given where it ends well below the cells' lowest transitions. The index is at 633 nm, from ε∞ in a finite field, with that spectrum's dispersion.", "check_against_measurements": {"summary": "Against measurements on dense films and bulk glasses of oxides and oxynitrides, this method's mean error, and its root-mean-square error in a change, were: density 1% low and 5% (45 cases); Young's modulus 18% low and 21% (29 cases); index 1% high and 3% (34 cases); dielectric constant κ 3% low and 37% (76 cases); Tauc gap 13% low and 23% (31 cases, and 1 with no value). Over amorphous materials of all sorts, they were 1% high and 2% for 50 bond lengths, and 1% high and 13% for 53 coordination numbers. No formation energy or thermal conductivity was compared.", "properties": {"density": {"bar": "met", "least_change_taken_as_resolved": "12%"}, "Young's modulus": {"bar": "missed, with an error in a change of 21% (23% among films), against a bar of 11% and 64% for predicting no change", "least_change_taken_as_resolved": "26%"}, "refractive index": {"bar": "missed, with an error in a change of 4.1% among films, against a bar of 3.5% and 19% for predicting no change", "least_change_taken_as_resolved": "7%"}, "dielectric constant κ": {"bar": "missed, with an error in a change of 37% (45% among films), against a bar of 15% and 90% for predicting no change", "least_change_taken_as_resolved": "57%"}, "mean bond length": {"bar": "missed, with an error in a change of 2.7% among films, against a bar of 2% and 22% for predicting no change", "least_change_taken_as_resolved": "4%"}, "mean coordination number": {"bar": "missed, with an error in a change of 13% (15% among films), against a bar of 10% and 69% for predicting no change", "least_change_taken_as_resolved": "17%"}}}, "atoms_in_the_cell": {"Ga": 20, "In": 20, "O": 60}, "density_g_per_cm3": 6.172, "youngs_modulus_gpa": 107.506, "mean_coordination": 5.175, "mean_bond_length_angstrom": 2.049, "formation_energy_ev_per_atom": -1.893, "static_dielectric_constant": 14.474, "bulk_modulus_gpa": 79.718, "shear_modulus_gpa": 42.151, "hse06_gap_between_levels_at_gamma_ev": 2.604, "failures": [], "structure_from_the_learned_potential": {"cubic_cell_side_angstrom": 10.787, "positions_angstrom": {"Ga": [[0.789, 0.01, 3.158], [3.705, 5.574, 4.834], [9.567, 9.593, 5.971], [3.14, 1.776, 1.622], [7.321, 10.442, 9.226], [9.074, 8.961, 2.91], [7.524, 4.225, 7.942], [5.131, 8.323, 9.559], [0.147, 6.866, 6.364], [6.712, 6.17, 3.84], [5.05, 0.203, 7.254], [7.688, 3.718, 0.162], [10.54, 5.015, 9.372], [10.371, 3.793, 6.308], [1.705, 3.151, 4.121], [5.869, 6.258, 6.944], [6.521, 9.068, 4.903], [10.715, 10.294, 9.337], [0.56, 7.271, 0.325], [0.485, 0.802, 6.052]], "In": [[7.37, 1.4, 5.885], [3.808, 0.302, 4.461], [2.863, 6.376, 8.28], [2.268, 9.454, 7.722], [5.018, 4.85, 10.047], [5.322, 1.687, 10.25], [5.846, 3.177, 3.223], [8.175, 1.333, 2.087], [4.136, 7.157, 1.943], [2.573, 9.728, 0.261], [0.079, 2.104, 0.95], [4.289, 3.273, 6.843], [1.444, 8.049, 3.444], [8.632, 7.631, 8.662], [9.322, 1.885, 8.292], [9.885, 5.452, 3.213], [5.854, 10.033, 1.627], [2.281, 2.318, 9.113], [7.588, 7.101, 0.855], [2.009, 4.689, 0.768]], "O": [[0.494, 2.38, 7.244], [6.034, 4.359, 6.771], [3.497, 2.844, 0.089], [0.458, 5.837, 1.64], [7.908, 10.01, 1.973], [6.396, 7.245, 5.355], [7.332, 1.242, 8.135], [0.13, 6.799, 4.54], [6.906, 0.464, 0.038], [4.046, 2.021, 3.21], [9.658, 6.566, 10.17], [7.218, 1.802, 3.876], [3.879, 5.475, 0.809], [6.174, 7.333, 2.49], [4.258, 1.651, 8.348], [0.06, 3.945, 4.559], [0.005, 9.2, 2.416], [5.214, 5.004, 3.889], [0.402, 10.297, 7.481], [7.551, 6.087, 7.808], [1.632, 0.672, 1.38], [9.044, 3.118, 1.234], [6.544, 10.209, 6.319], [3.581, 10.252, 6.395], [8.938, 9.704, 8.83], [2.898, 3.973, 5.295], [2.164, 7.908, 1.327], [4.222, 0.383, 0.843], [10.176, 1.177, 2.738], [8.61, 3.256, 6.689], [0.301, 9.992, 4.948], [4.067, 6.27, 6.46], [2.481, 9.9, 3.372], [5.537, 9.981, 8.783], [0.618, 8.914, 10.269], [1.742, 3.195, 2.259], [5.054, 6.573, 8.795], [3.032, 6.725, 3.639], [8.946, 3.902, 9.278], [5.381, 9.849, 3.678], [6.401, 2.691, 1.268], [4.73, 8.622, 0.582], [3.244, 8.405, 9.205], [8.361, 9.201, 4.583], [10.697, 5.27, 7.397], [7.955, 4.881, 3.668], [1.658, 1.404, 4.705], [3.317, 4.24, 8.494], [9.54, 7.959, 6.813], [1.97, 0.247, 9.378], [8.914, 7.213, 2.363], [6.412, 3.435, 9.419], [1.685, 7.541, 7.022], [1.39, 6.016, 9.839], [0.791, 3.494, 10.193], [7.046, 8.227, 10.001], [5.142, 1.627, 5.846], [6.827, 5.315, 0.362], [10.059, 1.073, 10.033], [9.332, 0.68, 6.262]]}}, "structure_relaxed_by_dft": {"cubic_cell_side_angstrom": 10.776, "positions_angstrom": {"Ga": [[0.783, 10.754, 3.113], [3.712, 5.578, 4.837], [9.568, 9.591, 6.004], [3.162, 1.786, 1.613], [7.326, 10.405, 9.261], [9.064, 8.906, 2.949], [7.513, 4.235, 7.939], [5.115, 8.33, 9.554], [0.137, 6.831, 6.341], [6.722, 6.165, 3.803], [5.058, 0.227, 7.258], [7.694, 3.752, 0.17], [10.526, 5.02, 9.374], [10.365, 3.77, 6.313], [1.721, 3.153, 4.113], [5.877, 6.272, 6.937], [6.513, 9.061, 4.914], [10.733, 10.312, 9.331], [0.564, 7.271, 0.342], [0.493, 0.802, 6.024]], "In": [[7.367, 1.395, 5.859], [3.788, 0.306, 4.45], [2.857, 6.378, 8.267], [2.263, 9.444, 7.697], [5.014, 4.85, 10.048], [5.342, 1.688, 10.224], [5.891, 3.185, 3.233], [8.157, 1.282, 2.013], [4.124, 7.148, 1.957], [2.576, 9.717, 0.265], [0.087, 2.119, 0.953], [4.297, 3.28, 6.835], [1.423, 8.015, 3.454], [8.646, 7.638, 8.662], [9.292, 1.879, 8.299], [9.844, 5.352, 3.187], [5.842, 10.002, 1.65], [2.271, 2.332, 9.084], [7.61, 7.147, 0.855], [2.008, 4.69, 0.758]], "O": [[0.512, 2.366, 7.255], [6.03, 4.374, 6.752], [3.494, 2.855, 0.072], [0.435, 5.809, 1.638], [7.903, 9.905, 1.941], [6.417, 7.23, 5.341], [7.306, 1.229, 8.152], [0.112, 6.728, 4.517], [6.946, 0.493, 0.086], [4.059, 2.033, 3.21], [9.63, 6.58, 10.198], [7.214, 1.729, 3.826], [3.876, 5.474, 0.819], [6.157, 7.347, 2.47], [4.245, 1.669, 8.335], [0.04, 3.89, 4.549], [10.767, 9.131, 2.382], [5.192, 5.016, 3.849], [0.392, 10.277, 7.446], [7.556, 6.101, 7.816], [1.643, 0.673, 1.369], [9.049, 3.15, 1.269], [6.547, 10.186, 6.352], [3.582, 10.262, 6.389], [8.955, 9.716, 8.786], [2.888, 3.979, 5.31], [2.16, 7.885, 1.326], [4.241, 0.391, 0.826], [10.147, 1.136, 2.698], [8.592, 3.252, 6.686], [0.29, 9.966, 4.912], [4.068, 6.306, 6.457], [2.48, 9.866, 3.346], [5.507, 10.021, 8.825], [0.613, 8.909, 10.257], [1.737, 3.196, 2.25], [5.056, 6.579, 8.799], [3.015, 6.724, 3.65], [8.939, 3.903, 9.284], [5.367, 9.845, 3.693], [6.386, 2.732, 1.246], [4.707, 8.618, 0.587], [3.226, 8.404, 9.19], [8.351, 9.23, 4.604], [10.686, 5.254, 7.404], [7.893, 4.79, 3.652], [1.678, 1.396, 4.689], [3.315, 4.256, 8.481], [9.525, 7.933, 6.803], [1.947, 0.257, 9.357], [8.834, 7.133, 2.472], [6.404, 3.445, 9.399], [1.668, 7.534, 7.006], [1.384, 6.022, 9.828], [0.786, 3.494, 10.179], [7.055, 8.289, 9.984], [5.165, 1.643, 5.83], [6.84, 5.367, 0.324], [10.024, 1.08, 10.051], [9.326, 0.702, 6.248]]}}, "run_times": ["melt and quench on the learned potential PET-MAD-S 1.6 (with VASP's single points, to correct its pressure), 6 runs (100 atoms): 2,071 to 4,594 s each on 16 vCPUs (AMD EPYC, Intel Xeon).", "r²SCAN+rVV10 relaxation in VASP, 6 runs (100 atoms): 2,910 to 10,028 s each on 16 vCPUs (AMD EPYC).", "r²SCAN response to a field in VASP, 4 runs (100 atoms): 2,251 to 3,673 s each on 16 vCPUs (AMD EPYC).", "r²SCAN+rVV10 force constants in VASP, 4 runs (100 atoms): 1,287 to 2,218 s each on 16 vCPUs (AMD EPYC).", "r²SCAN+rVV10 elastic constants in VASP, 6 runs (100 atoms): 2,018 to 4,348 s each on 16 vCPUs (AMD EPYC).", "HSE06 levels in VASP, 4 runs (100 atoms): 145 to 327 s each on 16 vCPUs (AMD EPYC).", "r²SCAN optical spectrum in VASP, 4 runs (100 atoms): 1,537 to 2,785 s each on 16 vCPUs (AMD EPYC)."]}